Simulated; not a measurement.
{"formula": "Cs2H2P2O7", "space_group": "C2/c", "property": "band gap", "method": {"name": "HSE06, without phonons or spin–orbit coupling, but for the values that name the coupling", "program": "dft"}, "structure": {"cell": {"a": 8.013, "b": 9.005, "c": 11.486, "beta": 90.51}, "sites": [["Cs", "8f", 0.0052, 0.228, 0.0217], ["H", "8f", 0.1919, 0.1986, 0.7382], ["P", "8f", 0.184, 0.4858, 0.7376], ["O", "4e", 0, 0.439, 0.25], ["O", "8f", 0.1872, 0.3426, 0.8054], ["O", "8f", 0.2054, 0.1012, 0.6933], ["O", "8f", 0.2243, 0.4809, 0.611]], "relaxed_in": "r²SCAN", "starting_structure": "a measured one from the Crystallography Open Database"}, "values": {"band_gap_eV": 7.06, "gap_type": "direct", "valence_top_at": "Γ", "conduction_bottom_at": "Γ", "least_direct_gap_eV": 7.06, "band_gap_with_spin_orbit_eV": 7.06}, "ground_state": {"method": "r²SCAN", "program": "dft", "energy_above_hull_meV_per_atom": 0, "band_gap_eV": 6.0, "magnetic_order": "none"}, "notes_on_the_results": {"notes": ["Spin–orbit coupling doesn't change the gap in r²SCAN on this structure, and so is taken not to change HSE06's."], "on_the_method": {"known_error": "In our tests on 19 crystals other than halides to which it gave over 6 eV, HSE06 missed the measured gap, mostly an edge of absorption, by 0.65 eV on average, and was usually too narrow."}}, "run_times": {"this_property": ["HSE06 single point with band energies (26 atoms, 16 k-points, bands at 4 k-points): 31 s on 16 vCPUs (AMD EPYC).", "r²SCAN+SOC single point with band energies (26 atoms, 24 k-points, with a search for the band edges over many further k-points): 25 s on 16 vCPUs (AMD EPYC).", "Together these used 15 vCPU-minutes.", "Of these, the runs added for a study of the band edges with spin–orbit coupling (methods run: r²SCAN+SOC) used 6.7 vCPU-minutes.", "A calculation may also rest on runs that weren't added for it."]}}